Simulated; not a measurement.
{"formula": "Pb2P3O10", "space_group": "Cm", "property": "magnetic ground state among collinear orders", "method": {"name": "r²SCAN", "program": "dft", "known_error": "On oxides and halides that come out as metals without a U in our tests, it told rightly whether a magnet has a net moment or is an antiferromagnet in 25 of 44, and gave moments to 32 of 38 that have no magnetic order. Its competing phases and elements may have used one too. Put on one zero, their energies agreed within 0.13 meV per atom in nine of ten, but about one magnetic run in fifty ended in another state."}, "notes": ["The values leave out spin–orbit coupling."], "structure": {"cell": {"a": 5.536, "b": 14.834, "c": 4.914, "beta": 98.26}, "sites": [["Pb", "4b", 0, 0.1473, 0], ["P", "2a", 0.4526, 0, 0.7524], ["P", "4b", 0.0789, 0.3405, 0.4602], ["O", "2a", 0.2585, 0, 0.9393], ["O", "2a", 0.7163, 0, 0.873], ["O", "4b", 0.1558, 0.2831, 0.7176], ["O", "4b", 0.2976, 0.3886, 0.3776], ["O", "4b", 0.3929, 0.0839, 0.5512], ["O", "4b", 0.4148, 0.2079, 0.231]], "relaxed_in": "r²SCAN", "starting_structure": "a calculated one from the Materials Project"}, "values": {"magnetic_order": "none", "kind_of_order_is_decided_in_this_method": true, "net_moment_μB_per_formula_unit": 0.0}, "ground_state": {"method": "r²SCAN", "program": "dft", "energy_above_hull_meV_per_atom": 64}, "notes_on_the_results": {"notes": ["No moments survive from a start with parallel spins."]}}